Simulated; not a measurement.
{"property": "capture of carriers at a defect's level", "host": "hexagonal La₂O₃", "formula": "La2O3", "space_group": "P-3m1", "defect": "Ni on a site of La", "symbol": "Ni_La", "level": "(0/-1)", "series": ["Capture at the levels of Ni_La in hexagonal La₂O₃", "Capture at the (0/-1) level of Ni_La in hexagonal La₂O₃, alone and with a neighbouring defect", "Capture at the (0/-1) level of defects on a site of La in hexagonal La₂O₃", "Capture at the (0/-1) level of Ni on a cation's site, in several hosts"], "method": "Every value is calculated by DFT, and not measured, in our plane-wave PAW DFT code. Each is under its method's name: the screened hybrid HSE06; DD-r²SCAN, which is r²SCAN with a share of 1/ε∞ = 0.225 of unscreened exact exchange; the middle-range hybrid HISS; or plain r²SCAN, whose gap is too narrow. The cell has 120 sites, on r²SCAN's lattice, with one mean-value k-point and smooth cutoffs centred on 510 eV (HSE06 and HISS) and 540 eV (DD-r²SCAN and r²SCAN). Each charge's start came from a search of many sites, shapes and spins in r²SCAN and HSE06. HSE06 relaxed those starts. To find two states that a downhill path joins, one charge's structure is then given the other charge and relaxed. Each method relaxed both states at those spins, and followed each along the line through the minima, with closed shells kept unpolarised. Lower electronic states were searched for at both minima's structures, and not at the other points. The points take a looser SCF tolerance than the default, which moved a test's energy by under 0.2 meV. Where the carrier leaves its orbital on the defect, the difference of the two curves is extended as a straight line. Levels have Kumagai and Oba's correction (Phys. Rev. B 89, 195205), and count from that method's own band edges. The ions beyond the cell are added, as a second vibration that a point charge displaces, to the relaxation energies, Huang–Rhys factors, light, barriers and cross-sections. Cross-sections follow Alkauskas, Yan and Van de Walle (Phys. Rev. B 90, 075202), on each method's anharmonic curves. All take HSE06's electron–phonon coupling with the bands within 26 meV of the edge, uncorrected for the cell's charge, and a point charge's Sommerfeld factor at HSE06's harmonic mean mass. That analysis is by our own code. There is no spin–orbit coupling, dispersion term, vibrational entropy or narrowing of the gap by vibrations.", "lab_check": {"result": "This kind missed most of the marks that were set before it was compared with measurements. Only its levels passed. The figures are HSE06's, mostly for Si, Ge and GaN, and no gate oxide or silicon nitride was checked.", "levels": "Passed in HSE06 and DD-r²SCAN, and missed in the other two. 55 of 57 were found, and missed by 0.13 eV on average (10% of the gap), and by up to 0.67. DD-r²SCAN's missed by 0.13, HISS's by 0.18 and r²SCAN's by 0.28. Differences within a host missed by 0.14 eV, which is 90% of their mean size, though those over 0.2 eV had the right sign in 93% of pairs. The only three in oxides (Ga₂O₃ and ZnO) were all about 0.4 eV too shallow (34 to 71% of their depth). HSE06's gaps of GaN and AlN are 8% too narrow, and the other hybrids' 5 to 16% too wide. Oxides' gaps may be further off.", "relaxation_energies": "Missed. 20 were too large by 0.17 eV on average (53% of the measured mean), as an offset and not a factor, and the other hybrids' were larger still. In GaN about 0.07 eV of that comes from how the measured ones are defined. Changes within a host were good to 28%, and those over 0.1 eV had the right sign in 96% of pairs. Ten phonon energies were 37% too low, largely as they leave out the ions beyond the cell.", "light": "Missed. All 16 energies were too low, by 0.45 eV on average (17%; DD-r²SCAN's missed by 12% and HISS's by 11%) and by up to 1.3 in ZnO, though changes over 0.2 eV within a host all had the right sign. Ten widths in GaN were within 11% on average, but their order was unreliable.", "cross_sections": "Missed badly. 30 of 44 got a value. The 16 that release under three times their relaxation energy were off by a median factor of 10, and by up to 10⁵. The other 14 were off by a median factor of about 6,000, and by up to 10¹⁰ or more, nearly all too low, as were all 7 at attractive centres.", "barriers": "Missed. The cross-sections' own had a value for only 11, which missed by 0.02 eV on average, or as much as their size. Of the 16 classical barriers on the curves, 8 were under 0.1 eV, and the rest were 0.12 to 2.3 eV. So a high barrier or a small cross-section here doesn't show that the real capture is slow."}, "known_error": "A random sample, of 69 levels of 25 defects, was repeated in HSE06 in a cell about twice as large, at one k-point. In gaps over 2 eV the levels moved by 0.3% of the gap on average, the relaxation energies by 1.5% of their mean and the barriers by 5% of theirs. In narrower gaps those were 1.3%, 7% and 27%, the last mostly in a few cases. Cross-sections typically moved under twofold, but at worst by over 10⁵ (in Ge). By the later, fuller set of those repeats, about one in nine distances between the minima, and one in seven Huang–Rhys factors, moved by 10% or more. Searching 26 crossings in all coordinates changed their barriers by about 20% of their mean, and lowered 5 by over 0.1 eV. In a small cell, VASP's HSE06 repeated 172 sums of the two relaxation energies to 0.3% of their mean in the wider gaps, and to 0.5% in the narrower. In one more it ended in another electronic state, and was 55% higher. A barrier that rests on an extended curve is rough. Searching 47 defects again, with three times the random moves, found a state that was over 0.1 eV lower at 5 of their 154 stable charges (3%), all in oxides.", "definitions": "Q is the mass-weighted distance along the straight line from the higher charge's minimum (x = 0) to the lower's (x = 1). A charge's relaxation energy is its energy at the other's structure above its own minimum. Its phonon energy is from the cell's curvature along Q about that minimum, and its Huang–Rhys factor counts the phonons in its relaxation. A barrier on the curves is the least classical energy at which the two states meet, with the carrier at its band's edge. Tunnelling or a crossing off the line can make a real activation energy far lower, and a repulsive centre's field adds to it. Marcus's is (released − λ)²/4λ, for the mean relaxation energy λ, where the two are within twofold. A capture is inverted if it releases more than the final charge's relaxation energy. Light's energies are vertical ones, between the level and that band's edge. They're given where they lie in the gap and both charges keep the carrier on the defect, and don't show that it glows. A width is at half height, for a Gaussian. It takes one vibration along the line for all those in the cell, and so is narrower than they would give wherever soft and stiff ones both take part. A cross-section is for direct capture by many phonons alone, into one final structure, and is the coefficient over √(3kT/m), with the density-of-states mass. It leaves out capture through excited or hydrogen-like states, other vibrations, Auger capture and light, so a real one can be far larger. The carrier is taken to be in its band, though many oxides trap holes by themselves. A host's atom between the sites, with an empty site beside it, has sometimes just swung aside by about 1 Å, with its bonds whole. A small v is a vacancy.", "notes_with_values_in_HSE06_unless_they_name_another_method": ["In this host HSE06 traps a hole with no defect, about 0.29 eV from its band's edge. So a defect binds one only by as much as its level is deeper than that.", "Some of these results are doubtful; see the notes after them."], "band_gap_eV": {"HSE06": 5.24, "DD-r²SCAN": 6.03, "HISS": 5.89, "r²SCAN": 4.23}, "level_above_valence_band_eV": {"HSE06": 1.66, "DD-r²SCAN": 2.01, "HISS": 1.87, "r²SCAN": 1.4}, "distance_between_the_minima_u½Å": {"HSE06": 2.42, "DD-r²SCAN": 2.35, "HISS": 2.36, "r²SCAN": 2.24}, "longest_move_of_an_atom_Å": {"HSE06": 0.2, "DD-r²SCAN": 0.21, "HISS": 0.21, "r²SCAN": 0.19}, "part_of_each_relaxation_energy_from_ions_beyond_the_cell_eV": 0.31, "states": [{"charge": 0, "net_spin_μB": 3, "structure_in_HSE06": "One Ni lies 0.80 Å from a 7-fold site of La, with 4 O at 1.86 to 1.94 Å.", "relaxation_energy_eV": {"HSE06": 1.3, "DD-r²SCAN": 1.38, "HISS": 1.45, "r²SCAN": 1.06}, "phonon_energy_meV": {"HSE06": 41, "DD-r²SCAN": 44, "HISS": 45, "r²SCAN": 39}, "Huang_Rhys_factor": {"HSE06": 29.0, "DD-r²SCAN": 29.0, "HISS": 30.0, "r²SCAN": 24.0}}, {"charge": -1, "net_spin_μB": 2, "structure_in_HSE06": "One Ni lies 0.79 Å from a 7-fold site of La, with 4 O at 2.00 to 2.02 Å.", "relaxation_energy_eV": {"HSE06": 1.35, "DD-r²SCAN": 1.42, "HISS": 1.48, "r²SCAN": 1.14}, "phonon_energy_meV": {"HSE06": 37, "DD-r²SCAN": 39, "HISS": 40, "r²SCAN": 36}, "Huang_Rhys_factor": {"HSE06": 33.0, "DD-r²SCAN": 33.0, "HISS": 34.0, "r²SCAN": 28.0}}], "electron_capture": {"reaction": "Ni_La(0) + e⁻ → Ni_La(-1)", "centre": "neutral", "energy_released_eV": {"HSE06": 3.58, "DD-r²SCAN": 4.02, "HISS": 4.02, "r²SCAN": 2.83}, "barrier_rests_on_an_extended_curve_in": "HSE06, DD-r²SCAN, HISS and r²SCAN", "Marcus's_barrier_eV": {"HSE06": 0.95, "DD-r²SCAN": 1.23, "HISS": 1.12, "r²SCAN": 0.68}, "emitted_light_eV": {"HSE06": 2.23, "DD-r²SCAN": 2.6, "HISS": 2.54, "r²SCAN": 1.69}, "its_width_at_0_K_eV": {"DD-r²SCAN": 0.61}, "absorbed_light_that_frees_the_carrier_eV": {"HSE06": 4.88, "DD-r²SCAN": 5.4, "HISS": 5.46, "r²SCAN": 3.89}, "direct_multiphonon_cross_section_at_300_K_cm²": {"HSE06": "under 1e-24", "DD-r²SCAN": "under 1e-24", "HISS": "under 1e-24", "r²SCAN": 1.3e-22}, "in_HSE06": {"coupling_eV_per_u½Å": 0.0079, "coupling_taken_at": "Ni_La(-1)", "Sommerfeld_factor_at_300_K": 1.0}}, "hole_capture": {"reaction": "Ni_La(-1) + h⁺ → Ni_La(0)", "centre": "attractive", "energy_released_eV": {"HSE06": 1.66, "DD-r²SCAN": 2.01, "HISS": 1.87, "r²SCAN": 1.4}, "barrier_rests_on_an_extended_curve_in": "HSE06, DD-r²SCAN, HISS and r²SCAN", "barrier_on_the_curves_eV": {"HSE06": 0.03, "DD-r²SCAN": 0.08, "HISS": 0.03, "r²SCAN": 0.03}, "Marcus's_barrier_eV": {"HSE06": 0.02, "DD-r²SCAN": 0.07, "HISS": 0.03, "r²SCAN": 0.02}, "emitted_light_eV": {"HSE06": 0.36, "DD-r²SCAN": 0.63, "HISS": 0.43, "r²SCAN": 0.34}, "absorbed_light_that_frees_the_carrier_eV": {"HSE06": 3.01, "DD-r²SCAN": 3.43, "HISS": 3.35, "r²SCAN": 2.53}, "doubts_on_the_cross_section": "In HSE06, HISS and r²SCAN the curves cross close to the minimum at which the coupling was taken, where a coupling that is linear in the move vanishes, so the cross-section may be off tenfold or more, mostly by being too small. With the coupling at Ni_La(0) instead, HSE06 gives 2.2e-14 cm², though that coupling may be another orbital's. An attractive centre often captures much faster through its hydrogen-like states.", "direct_multiphonon_cross_section_at_300_K_cm²": {"HSE06": 1.5e-15, "DD-r²SCAN": 7.4e-16, "HISS": 1.2e-15, "r²SCAN": 1.6e-15}, "its_range_among_the_hybrids_in_decades": 0.3, "in_HSE06": {"coupling_eV_per_u½Å": 0.029, "coupling_taken_at": "Ni_La(-1)", "Sommerfeld_factor_at_300_K": 8.5, "coefficient_at_300_K_cm³_per_s": 1.1e-08, "cross_section_cm²": {"150 K": 2.2e-15, "450 K": 1.2e-15}, "its_activation_energy_near_300_K_eV": -0.01}}, "agreement_between_methods": {"the_level_lies": {"in the gap's lower half": "HSE06, DD-r²SCAN, HISS and r²SCAN"}, "the_lower_barrier_on_the_curves_is": {"the hole's": "HSE06, DD-r²SCAN, HISS and r²SCAN"}, "the_electron's_capture_is": {"inverted": "HSE06, DD-r²SCAN, HISS and r²SCAN"}, "the_hole's_capture_is": {"inverted": "HSE06, DD-r²SCAN, HISS and r²SCAN"}, "range_of_λ_among_the_hybrids_as_percent_of_its_mean": 10}, "atoms_in_HSE06": {"orbital_that_takes_the_carrier": "By Löwdin's projections at x = 0.5 and one k-point, which can make like atoms differ, it has 64% on Ni1 (mostly d), 12% on O1 (mostly p), 9% on O3 (mostly p) and 7% on O2 (mostly p), and 1% on the half of the atoms that is furthest from the defect.", "bonds_and_near_distances_that_change_most_Å_from_0_to_-1": ["O3–Ni1 1.858 → 2.022", "O1–Ni1 1.856 → 2.020", "O2–Ni1 1.857 → 2.020", "O3–La4 2.530 → 2.404", "O2–La5 2.529 → 2.410", "La6–O1 2.534 → 2.415"], "columns": "atom | place at x = 0, in Å from the defect's middle | move to x = 1, in Å | moments at x = 0 and 1, in μB | Bader charges likewise", "nearest_atoms": ["Ni1 | 0.00 0.00 0.00 | -0.01 -0.03 0.01 | 2.06 1.75 | 1.52 1.27", "O1 | 0.00 -1.85 0.13 | 0.01 -0.20 -0.04 | 0.23 0.04 | -1.29 -1.39", "O2 | 1.60 0.93 0.14 | 0.11 0.09 -0.04 | 0.23 0.04 | -1.29 -1.38", "O3 | -1.60 0.93 0.14 | -0.12 0.11 -0.04 | 0.23 0.04 | -1.29 -1.38", "La1 | 2.00 1.14 -2.40 | -0.02 0.00 0.05 | 0.00 0.00 | 2.14 2.13", "La2 | -2.00 1.14 -2.40 | 0.01 0.01 0.05 | 0.00 0.00 | 2.14 2.13", "La3 | 0.00 -2.30 -2.42 | 0.00 -0.02 0.04 | 0.00 0.00 | 2.14 2.13", "La4 | -1.89 3.35 0.80 | 0.00 -0.02 -0.02 | 0.01 0.00 | 2.15 2.14", "La5 | 1.89 3.35 0.80 | 0.00 -0.03 -0.02 | 0.01 0.00 | 2.15 2.14", "La6 | 1.96 -3.32 0.80 | -0.02 -0.01 -0.02 | 0.01 0.00 | 2.15 2.14"]}, "curves_in_HSE06": {"columns": "x | Q in u½Å | the cell's energy in eV above its own minimum, of Ni_La(0) | of Ni_La(-1). Brackets mark a point that the curve leaves out, as one charge's electrons are changing their state there or before it, and a dash one that wasn't obtained.", "points": ["-1.34 | -3.25 | 2.626 | (6.188)", "-1.02 | -2.46 | 1.423 | (4.642)", "-0.69 | -1.67 | 0.621 | (3.157)", "-0.36 | -0.87 | 0.157 | (1.973)", "0.00 | 0.00 | 0.000 | (1.044)", "0.25 | 0.61 | 0.069 | 0.574", "0.50 | 1.21 | 0.268 | 0.250", "0.75 | 1.82 | 0.581 | 0.061", "1.00 | 2.42 | 0.994 | 0.000", "1.38 | 3.34 | (1.633) | 0.132", "1.81 | 4.38 | – | 0.589", "2.26 | 5.47 | – | 1.389", "2.74 | 6.65 | – | 2.589"]}, "host_crystal": {"primitive_cell_Å": ["3.9352 0.0000 0.0000", "-1.9676 3.4080 0.0000", "0.0000 0.0000 6.1270"], "supercell_matrix": [[2, 4, 0], [2, -2, 0], [-1, -2, -2]], "nearest_image_Å": 13.6, "means_over_directions_in_r²SCAN": {"optical_permittivity": 4.45, "static_permittivity": 26.2, "mean_longitudinal_optical_phonon_meV": 64}, "masses_of_one_band_and_valley_in_HSE06": {"electron": {"density_of_states": 1.0, "harmonic_mean": 1.0}, "hole": {"density_of_states": 2.3, "harmonic_mean": 1.9}}}, "notes_on_the_results": {"notes_with_values_in_HSE06_unless_they_name_another_method": ["In HSE06, HISS and r²SCAN the carrier changes its orbital on the defect between the minima. The curves keep to one orbital, so barriers beyond that change are less sure."]}, "run_times": ["HSE06 relaxation and search for lower electronic states in our DFT code, 3 runs (120 atoms): 34 to 60 s each on one H100.", "HSE06 in our DFT code: both charges' relaxations, the points of both curves, and the searches for lower electronic states (120 atoms): 403 s on one H100.", "HSE06 relaxation of the perfect supercell, and band edges in the primitive cell, in our DFT code (120 atoms): 19 s on one H200.", "HSE06 electron–phonon couplings with the band edges in our DFT code (120 atoms): 262 s on one H100.", "DD-r²SCAN in our DFT code: both charges' relaxations, the points of both curves, and the searches for lower electronic states (120 atoms): 434 s on one H100.", "DD-r²SCAN relaxation of the perfect supercell, and band edges in the primitive cell, in our DFT code (120 atoms): 19 s on one H200.", "HISS in our DFT code: both charges' relaxations, the points of both curves, and the searches for lower electronic states (120 atoms): 456 s on one H100.", "HISS relaxation of the perfect supercell, and band edges in the primitive cell, in our DFT code (120 atoms): 31 s on one H200.", "r²SCAN in our DFT code: both charges' relaxations, the points of both curves, and the searches for lower electronic states (120 atoms): 2,096 s on 32 vCPUs (AMD EPYC 9755).", "r²SCAN relaxation of the perfect supercell, and band edges in the primitive cell, in our DFT code (120 atoms): 18 s on 32 vCPUs (AMD EPYC)."]}